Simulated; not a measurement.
{"formula": "Au2(SeO3)2(SeO4)", "space_group": "Cmc2_1", "property": "point defect", "of": {"defect": "N on O's site", "site": ["O", "8b", 0.1698, 0.2776, 0.535]}, "method": {"name": "HSE06 supercell at one k-point, with the atoms held where r²SCAN+rVV10 left them after a search in PBEsol, and corrected for its size", "program": "VASP 6.6.1, with our DFT code for the band gap and the permittivities, and pydefect 0.10.1 for the correction", "known_error": "Only two deep acceptors' levels were checked, which were 0.06 and 0.13 eV deeper than measured."}, "notes": ["Only the nearest neighbours are listed, so longer bonds may be left out.", "The remaining notes are on the crystal's structure and ground state.", "In our tests on compounds of Rh, Ir, Pd, Pt or Au with oxygen or a halogen, the gap in r²SCAN+rVV10 was typically 30 to 50% narrower than HSE06's, which may itself be too wide."], "caution": "Some of these results are doubtful; see the notes after them.", "structure": {"cell": {"a": 16.738, "b": 6.293, "c": 8.269}, "sites": [["Au", "8b", 0.1597, 0.0324, 0], ["Se", "4a", 0, 0.1351, 0.6558], ["Se", "8b", 0.1605, 0.4587, 0.3785], ["O", "4a", 0, 0.2349, 0.476], ["O", "4a", 0, 0.2897, 0.8111], ["O", "8b", 0.0793, 0.0362, 0.1783], ["O", "8b", 0.1533, 0.3461, 0.0219], ["O", "8b", 0.1698, 0.2776, 0.535], ["O", "8b", 0.2402, 0.0287, 0.8212]], "relaxed_in": "r²SCAN+rVV10", "starting_structure": "a measured one from the Crystallography Open Database"}, "values": {"host_band_gap_eV": 2.67, "stable_charges": [1, 0], "further_charges_may_be_stable": true, "transition_levels": [{"charges": "+1/0", "above_valence_band_eV": 1.72, "below_conduction_band_eV": 0.95}]}, "ground_state": {"method": "r²SCAN+rVV10", "program": "our DFT code", "energy_above_hull_meV_per_atom": 8, "magnetic_order": "none"}, "notes_on_the_results": {"notes": ["Charges from +3 to −1 were calculated, in a supercell of 90 atoms whose images lie 10.4 Å apart. There, at one mean-value k-point, away from Γ, VASP relaxed 19 defect structures with PBEsol, and then, with r²SCAN+rVV10, the best at each charge that the defect held. A relaxation stops, often at its first step in the second functional, once it is predicted to gain under 4 meV more in the first or 8 meV in the second, and that gain is counted. One that runs out of steps may have up to 50 meV left. The size correction (after Kumagai and Oba) uses a static permittivity of 4.3 to 8.4 by axis. Of three sites it is on the one that is lowest at a charge of −1, by 0.11 and 1.09 eV in PBEsol. Its other charges were started only there, and on another site its levels may differ. Of the six sites that O has, only three were calculated.", "VASP then ran HSE06 on five of the defect's structures and on the perfect cell, with the atoms held. Those are the states that were stable in r²SCAN or might become so, and the hybrid hasn't tested any other charge. The valence-band top is the perfect cell's highest level, moved by r²SCAN's step from its k-point to the true top, and the gap of 2.7 eV is HSE06's by our DFT code. These values leave out spin–orbit coupling, which widens the ground state's gap by 0.08 eV.", "A charge of +2 isn't counted, since in r²SCAN the last carrier at +2 lies on the host, and is repelled by the defect.", "As the Fermi level rises through the gap, the defect's charge seems to go from +2 to +1, then 0. (+2/+1) isn't settled, and came out 0.24 eV above the valence-band top and 2.42 eV below the conduction-band bottom. (+1/0) lies 1.72 eV above the valence-band top and 0.95 eV below the conduction-band bottom. No negative state was found to be stable in the gap (though the crossing (0/−1) lies only 0.30 eV inside the conduction band).", "Counting from the valence-band top, the study from r²SCAN+rVV10's energies, in the same gap, has (+2/+1) at 0.40 eV; (+1/0) at 1.75 eV. Not all of that study's levels are settled.", "At a charge of 0, with one unpaired electron and 85% of the atoms' spin on one O and one N, it has 1 O at 1.22 Å and 1 Au at 2.05 Å, where O had 1 Se at 1.73 Å and 1 Au at 1.98 Å (of which 1 Se is now 2.02 Å away), and lies 1.6 Å off the site, and 2 O atoms have moved 0.8 to 1.0 Å off their sites. At a charge of +1, it has 1 O at 1.19 Å and 1 Au at 2.04 Å, where O had 1 Se at 1.73 Å and 1 Au at 1.98 Å (of which 1 Se is now 2.17 Å away), and lies 1.5 Å off the site, and 2 O atoms have moved 0.8 to 0.9 Å off their sites. At a charge of +2, with one unpaired electron and 38% of the atoms' spin on one O, it has 1 O at 1.19 Å and 1 Au at 2.05 Å, where O had 1 Se at 1.73 Å and 1 Au at 1.98 Å (of which 1 Se is now 2.24 Å away), and lies 1.5 Å off the site, and 2 O atoms have moved 0.8 to 0.9 Å off their sites.", "At a charge of +1, HSE06 leaves a force of 2.4 eV/Å, net of any in the perfect cell, on an atom, so that state might gain up to some tenths of an eV by relaxing.", "At a charge of +3 at least one starting structure didn't settle, or rearranged the whole cell, and is left out. That near the valence-band top, and at so high a charge, (+2/+1) may not lie in the gap at all, given the error of the correction for the cell's size.", "HSE06 often makes so wide a gap too narrow, by a few tenths of an eV or, in the widest, by over 2 eV, so levels may lie further from one edge or both than is given, and one just inside the true gap may be missed."]}, "run_times": {"this_property": ["Our DFT code, r²SCAN single point (30 atoms, 24 k-points): 29 s on 4 vCPUs (AMD EPYC).", "Our DFT code, r²SCAN single point (30 atoms, 96 k-points): 18 s on 16 vCPUs (AMD EPYC).", "Our DFT code, r²SCAN single point with band energies (30 atoms, 24 k-points, bands at 49 k-points): 26 s on 16 vCPUs (AMD EPYC).", "Our DFT code, r²SCAN single point with band energies, 2 runs (30 atoms): 30 s (24 k-points, bands at 8 k-points) and 31 s (48 k-points, bands at 4 k-points) on 4 vCPUs.", "Our DFT code, HSE06 single point (30 atoms, 48 k-points): 2.3 min on 32 vCPUs (AMD EPYC).", "Our DFT code, r²SCAN DFPT Γ-point phonons, permittivity and Born charges with their ground state (30 atoms, 48 k-points, further k-points of its own for the field's response): 12 s on one H100 GPU.", "pydefect, finite-size charge corrections, 25 runs: 2 to 3 s each on 4 vCPUs, summing to 52 s.", "Its runs, timed or not, include those on the perfect crystal, and the semilocal search for the defect's structures."]}}